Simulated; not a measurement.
{"formula": "Zr4RhIr", "space_group": "I422", "property": "orbital make-up of the electronic states", "method": {"name": "r²SCAN, with Löwdin's projections of the states", "program": "our DFT code", "known_error": "In our tests on 61 crystals, our DFT code and VASP agreed within 0.05 eV on a centre and 1 point on a share nine times in ten, but another choice of orbitals often changes a share by 10 to 60% of itself, and typically moves a centre by 0.1 eV, or by 0.3 for an early metal's d and 0.7 for a metal's p."}, "notes": ["Our DFT code projects the states on free atoms' orbitals, made orthogonal by Löwdin's method, and our own script averages over energy, so counts and shares are approximate.", "A shell's centre is the mean energy of the middle 80% of its filled states, over all its element's atoms, and its marks are the means around their 10% and 90% points. Its count includes its share of the bonds, so a formally empty shell has one too.", "Energies are from the Fermi level, and states are counted down to −12 eV, or −17 for Zr 4d. A shell may have gaps between its marks, so its centre is a mean and needn't be a level. Weight in a distant band can pull a mark far out, and the centre too.", "Densities of states are of both spins, and are converged to about 5%, except beside narrow peaks and in dips. Those at the Fermi level are averaged over about 0.1 eV, so beside a steep edge they take in its tail.", "The rest of the states lies in shells that aren't named, such as most elements' outer s, or in no orbital, as between the atoms. Most metals' empty p shells aren't projected on, so their neighbours' counts and shares take in part of that weight.", "These states are calculated without spin–orbit coupling, which would split Ir 5d."], "structure": {"cell": {"a": 6.491, "c": 5.742}, "sites": [["Zr", "8j", 0.1714, 0.6714, 0.25], ["Rh", "2a", 0, 0, 0], ["Ir", "2b", 0, 0, 0.5]], "relaxed_in": "r²SCAN", "starting_structure": "a calculated one from the Alexandria database"}, "values": {"filled_shells": {"Zr 4d": {"electrons_per_atom": 3.0, "centre_eV": -1.91, "lower_mark_eV": -4.2, "upper_mark_eV": -0.3}, "Rh 4d": {"electrons_per_atom": 8.3, "centre_eV": -3.21, "lower_mark_eV": -4.4, "upper_mark_eV": -1.7}, "Ir 5d": {"electrons_per_atom": 7.9, "centre_eV": -3.42, "lower_mark_eV": -4.5, "upper_mark_eV": -1.8}}, "states_at_the_fermi_level_per_eV_per_atom": 1.13, "mean_states_per_eV_per_atom_in_ranges_from_the_fermi_level": {"−1.5 to 0 eV": 0.86, "−0.3 to 0 eV": 0.97, "0 to 0.3 eV": 1.14, "0 to 1.5 eV": 1.01}, "shares_at_the_fermi_level_percent": {"Zr 4d": 75, "Ir 5d": 7, "Rh 4d": 7, "the rest": 12}, "states_at_the_fermi_level_per_eV_per_atom_of_its_element": {"Zr 4d": 1.26, "Rh 4d": 0.44, "Ir 5d": 0.45}}, "ground_state": {"method": "r²SCAN", "program": "our DFT code", "energy_above_hull_meV_per_atom": 18, "magnetic_order": "none"}, "notes_on_the_results": {"notes": ["Within 1.5 eV of the Fermi level the density of states, per eV and atom and averaged over about 0.1 eV, is highest (1.32) at −0.65 eV. Within 1.5 eV of the Fermi level it is lowest (0.46) at −1.25 eV."]}, "run_times": {"this_property": ["Our DFT code, r²SCAN single point with density of states (6 atoms, 8×8×8 k-mesh, 15×15×15 k-mesh for the density of states): 19 s on 16 vCPUs (AMD EPYC)."]}}